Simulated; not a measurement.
{"formula": "Y2AgZn3Ga4", "space_group": "P-4m2", "property": "relaxed structure and formation energy", "method": {"name": "r²SCAN", "program": "dft", "known_error": "On alloys and other crystals with few anions or none in our tests, it missed measured formation enthalpies by 0.05 eV per atom and volumes by 1.5% on average. Its competing phases and elements may have used any of our builds. Put on one zero, their energies agreed within 0.13 meV per atom in nine of ten, but about one magnetic run in fifty ended in another state."}, "notes": ["A learned potential took the relaxation's first steps, and DFT finished it. No distortion of lower symmetry was looked for, except any that an order of spins or orbitals brings, so the crystal may be unstable against one.", "The hull is built from a list of measured and predicted phases of these elements, in the same method. Most of those were relaxed by a learned potential and then loosely by DFT, which in a few left the potential's cell as it was.", "In our tests the cohesive energies of 22 transition metals missed by 0.4 eV per atom on average, and a compound carries its elements' errors in proportion.", "The states at the Fermi level are averaged over about 0.1 eV.", "A label such as Zn1 counts that element's sites, in the structure's order.", "The formation energy is relative to hcp Y (ferromagnetic in r²SCAN, unlike the real metal; the moments lower that metal by about 40 meV per Y atom), fcc Ag, hcp Zn and α-Ga.", "Our list of phases has no other structure of this formula, so none was compared."], "structure": {"cell": {"a": 4.127, "c": 10.766}, "sites": [["Y", "2g", 0, 0.5, 0.2531], ["Ag", "1a", 0, 0, 0], ["Zn", "1b", 0.5, 0.5, 0], ["Zn", "2g", 0, 0.5, 0.6372], ["Ga", "1c", 0.5, 0.5, 0.5], ["Ga", "1d", 0, 0, 0.5], ["Ga", "2g", 0, 0.5, 0.8586]], "relaxed_in": "r²SCAN", "before_relaxation": {"source": "a calculated one from the Alexandria database", "space_group": "P-4m2", "cell": {"a": 4.202, "c": 10.704}, "sites": [["Y", "2g", 0, 0.5, 0.2564], ["Ag", "1a", 0, 0, 0], ["Zn", "1b", 0.5, 0.5, 0], ["Zn", "2g", 0, 0.5, 0.6352], ["Ga", "1c", 0.5, 0.5, 0.5], ["Ga", "1d", 0, 0, 0.5], ["Ga", "2g", 0, 0.5, 0.8593]]}}, "values": {"formation_energy_eV_per_atom": -0.467, "energy_above_hull_meV_per_atom": 42, "cohesive_energy_eV_per_atom": 3.15, "band_gap_eV": 0.0, "states_at_fermi_level_per_eV_per_atom": 0.32, "unenhanced_sommerfeld_coefficient_mJ_per_K2_per_mol_of_atoms": 0.75, "density_g_per_cm3": 6.89, "volume_Å3_per_atom": 18.33, "magnetic_order": "none", "dimensions_of_bonding": 3, "is_polar": false, "nearest_neighbours_Å": {"Zn–Ga": 2.38, "Ag–Ga": 2.56, "Y–Zn": 3.15}, "neighbours": {"Y": "6 Zn (4 at 3.15 and 2 at 3.42 Å), 8 Ga (4 at 3.16 and 4 at 3.36 Å) and 2 Ag at 3.42 Å", "Ag": "4 Ga at 2.56 Å, 4 Zn at 2.92 Å and 4 Y at 3.42 Å [distorted cuboctahedron]", "Zn1": "4 Ga at 2.56 Å, 4 Ag at 2.92 Å and 4 Y at 3.42 Å [distorted cuboctahedron]", "Zn2": "5 Ga (1 at 2.38 and 4 at 2.54 Å) and 4 Y at 3.15 Å", "Ga1 and Ga2": "4 Zn at 2.54 Å, 4 Ga at 2.92 Å and 4 Y at 3.36 Å [distorted cuboctahedron]", "Ga3": "3 Zn (1 at 2.38 and 2 at 2.56 Å), 2 Ag at 2.56 Å and 4 Y at 3.16 Å"}, "lowest_mixture_of_other_formulas": [{"formula": "YZn2Ga2", "space_group": "I4/mmm", "share_of_atoms": 0.75, "formation_energy_eV_per_atom": -0.524, "structure_is_by_analogy": true}, {"formula": "YGa2", "space_group": "P6/mmm", "share_of_atoms": 0.15, "formation_energy_eV_per_atom": -0.773, "structure_is_from": "the Materials Project"}, {"formula": "Ag", "share_of_atoms": 0.1}], "energy_above_that_mixture_meV_per_atom": 42}, "notes_on_the_results": {"notes": ["No lower state came from starting with parallel spins."]}, "run_times": {"relaxation_and_ground_state": ["The learned potential PET-MAD, first guess at the structure, which DFT may not use (10 atoms): 14 s on 4 vCPUs (AMD EPYC).", "r²SCAN single point, 5 runs (10 atoms): from 11 s (196 k-points, light settings) to 26 s (486 k-points) on 4 vCPUs (AMD EPYC), summing to 92 s.", "r²SCAN relaxation (10 atoms, 200 k-points, 4 steps): 22 s on 4 vCPUs (AMD EPYC).", "r²SCAN relaxation (10 atoms, 486 k-points, 5 steps): 17 s on 16 vCPUs (AMD EPYC).", "r²SCAN single point with band energies (10 atoms, 256 k-points, bands at 126 k-points): 12 s on 16 vCPUs (AMD EPYC).", "Together these used 16 vCPU-minutes."]}}